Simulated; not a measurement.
{"formula": "Cu2ZnSiSe4", "space_group": "Pmn2_1", "property": "Bader charges", "method": {"name": "r²SCAN, with Bader's analysis of the density", "program": "our DFT code", "known_error": "In our tests on over 100 crystals, our DFT code's and VASP's mean charges of an element differed by 0.01 e in the median, and by about 0.3 e at most, in perchlorates, where our DFT code's match a calculation with all the electrons."}, "notes": ["A Bader charge is not an oxidation state: in a salt it's usually smaller, and in an alloy it also counts how the atoms share the space.", "Our own script averages the atoms' charges, and gives any maximum of the density on a bond between two like atoms of a non-metal or metalloid to those atoms.", "The remaining notes are on the crystal's structure and ground state.", "r²SCAN puts Cu's and Ag's filled d levels too high, so such a compound's gap is typically 0.6 to 1.1 eV too narrow, and can close."], "values": {"mean_charges_e": {"Cu": 0.42, "Zn": 0.83, "Si": 2.1, "Se": -0.94}, "mean_basin_volumes_Å3": {"Cu": 15.1, "Zn": 14.6, "Si": 9.3, "Se": 28.7}}, "structure": {"cell": {"a": 7.738, "b": 6.772, "c": 6.452}, "sites": [["Cu", "4b", 0.2478, 0.1732, 0], ["Zn", "2a", 0, 0.3484, 0.4899], ["Si", "2a", 0, 0.6688, 0.99], ["Se", "2a", 0, 0.3494, 0.8726], ["Se", "2a", 0, 0.6813, 0.3472], ["Se", "4b", 0.2399, 0.8369, 0.8704]], "relaxed_in": "r²SCAN", "starting_structure": "a calculated one from the Materials Project"}, "ground_state": {"method": "r²SCAN", "program": "our DFT code", "energy_above_hull_meV_per_atom": 4, "magnetic_order": "none"}, "run_times": {"this_property": ["Our DFT code, r²SCAN single point with Bader charges (16 atoms, 120 k-points): 80 s on 4 vCPUs (Intel Xeon)."]}}